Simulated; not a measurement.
{"formula": "Eu5Ge3", "space_group": "I4/mcm", "property": "magnetic ground state among collinear orders", "method": {"name": "r²SCAN", "program": "dft", "known_error": "On compounds whose moments are Eu's in our tests, it told rightly whether a magnet has a net moment or is an antiferromagnet in 40 of 65, gave a net moment to 25 of the 51 antiferromagnets, and gave moments to all 6 that have no magnetic order. Its competing phases and elements may have used any of our builds. Put on one zero, their energies agreed within 0.13 meV per atom in nine of ten, but about one magnetic run in fifty ended in another state."}, "notes": ["The moments are spins alone, and a site's is that within a sphere whose radius is about 0.4 of its atom's shortest bond.", "A label such as Eu1 counts that element's sites, in the structure's order.", "The polarisation is averaged over about 0.1 eV.", "Eu's filled 4f levels lie too high, and can add states of one spin at the Fermi level, so the polarisation may be far too large.", "r²SCAN puts Eu's filled 4f levels too high, which narrows the gap of a compound of divalent Eu or closes it, and its volume can be 5% too small.", "r²SCAN can choose the wrong magnetic order in a metal."], "caution": "Some of these results are doubtful; see the notes after them.", "values": {"magnetic_order": "ferromagnetic", "kind_of_order_is_decided_in_this_method": true, "net_moment_μB_per_formula_unit": 35.11, "magnetisation_T": 1.77, "site_moments_μB": {"Eu1": 6.82, "Eu2": 6.83, "Ge1": -0.22, "Ge2": -0.09}, "spin_polarisation_at_fermi_level_percent": 88, "list_of_orders": [{"order": "parallel spins", "energy_meV_per_magnetic_atom": 0}, {"order": "spins opposed in none of the Eu2–Eu2 pairs at 3.50 Å, half of the Eu1–Eu2 pairs at 3.63 Å and none of the Eu2–Eu2 pairs at 4.34 Å", "energy_meV_per_magnetic_atom": 4.4}, {"order": "spins opposed in none of the Eu2–Eu2 pairs at 3.50 Å, half of the Eu1–Eu2 pairs at 3.63 Å and all of the Eu2–Eu2 pairs at 4.34 Å", "energy_meV_per_magnetic_atom": 7.9}, {"order": "spins opposed in all of the Eu2–Eu2 pairs at 3.50 Å, half of the Eu1–Eu2 pairs at 3.63 Å and all of the Eu2–Eu2 pairs at 4.34 Å", "energy_meV_per_magnetic_atom": 33}]}, "structure": {"cell": {"a": 7.893, "c": 14.844}, "sites": [["Eu", "4c", 0, 0, 0], ["Eu", "16l", 0.1755, 0.6755, 0.1461], ["Ge", "4a", 0, 0, 0.25], ["Ge", "8h", 0.3849, 0.8849, 0]], "relaxed_in": "r²SCAN", "starting_structure": "a calculated one from the Materials Project"}, "ground_state": {"method": "r²SCAN", "program": "dft", "energy_above_hull_meV_per_atom": 0}, "notes_on_the_results": {"notes": ["By their coarse meshes of k-points, the list's energies can be several meV off.", "This is the lowest state found from 16 collinear starts. The list's distances and energies, per Eu, are from rougher runs with fewer k-points, on the structure relaxed from parallel spins. With the two compared states relaxed and with the full k-points, the best other state lies 4.1 meV per Eu higher. The list leaves out further states, from +13.4 up.", "It isn't a half-metal: the minority spin has a gap of 0.33 eV, but the Fermi level lies 0.17 eV below it."]}}